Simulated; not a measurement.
{"formula": "LaY2ScSe4", "space_group": "P2/m", "property": "band gap", "method": {"name": "HSE06, without phonons or spin–orbit coupling", "program": "dft", "known_error": "In our tests HSE06 closed several narrow gaps, of up to 0.3 eV, and an optical one of 0.75 eV. A zero can also be false where the real crystal has a lower symmetry."}, "notes": ["The calculation keeps the crystal's symmetry, so it could miss a gap that needs orbitals or charges to order, or atoms to pair."], "structure": {"cell": {"a": 7.078, "b": 4.079, "c": 7.124, "beta": 109.23}, "sites": [["La", "1a", 0, 0, 0], ["Y", "1e", 0.5, 0.5, 0], ["Y", "1g", 0.5, 0, 0.5], ["Sc", "1f", 0, 0.5, 0.5], ["Se", "2m", 0.2462, 0, 0.7344], ["Se", "2n", 0.2575, 0.5, 0.2672]], "relaxed_in": "r²SCAN", "starting_structure": "a calculated one from the Alexandria database"}, "values": {"band_gap_eV": 0.0}, "ground_state": {"method": "r²SCAN", "program": "dft", "energy_above_hull_meV_per_atom": 52, "band_gap_eV": 0.0, "magnetic_order": "none"}, "run_times": {"this_property": ["HSE06 single point with band energies (8 atoms, 80 k-points, bands at 9 k-points): 26 s on 16 vCPUs (AMD EPYC)."]}}